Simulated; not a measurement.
{"material": "amorphous SiO₂/largely crystalline HfO₂ with an oxide layer of 75% W and 25% Na", "family": "dipole layers between amorphous silica and largely crystalline hafnia", "design": {"dopant": "W", "codopant": "Na", "share": 25}, "added_cations_1e14_per_cm2": {"Na": 1.81, "W": 5.44}, "method": "Learned potentials made this structure. NEP89 quenched the two films, and PET-MAD relaxed them, and then, with every mass set to 25 u, melted the middle of the stack at 5000 K, held it at 3200 K for 4.5 ps, cooled it to 1400 K in 9 ps and then to 100 K, and relaxed it. r²SCAN at 500 eV (PAW, Γ point, dipole correction) then relaxed it for up to 12 steps, towards 0.12 eV/Å. Atoms tagged 0 stayed where the potentials put them, and those tagged 2 moved as one body. The undoped stacks' and crystalline oxides' values were calculated beforehand in the DFT code, with the same PAW files. A threshold shift is the vacuum step of a blank, which is the same stack with a layer of HfO₂, less this stack's.", "check_against_measurements": "This method missed its check: for six elements, differences between mean shifts were 0.32 V off, where 0.25 was allowed and predicting no change gives 0.44. That supports a large change's direction, and not its size. The other quantities are unchecked. No measured shift was compared for Na. No measured shift was compared for W.", "limits": "There is no silicon channel, gate metal or fixed charge, and the layer was put at the interface by hand. The potentials have no explicit long-range electrostatics. PET-MAD's energies favour large dipoles more than r²SCAN's do, so it probably exaggerates differences between layers. The slab's free faces can set its gap. The melt's height is fixed by an assumed volume for each oxide, which the added thickness mostly repeats.", "note": "This is one small glass. Its step scatters from glass to glass by 0.6 to 1.2 V, depending on the layer, so only the mean of many is a prediction. A state's shares are as the DFT code divides it among the atoms, and another division would give other shares.", "zero_of_the_shifts": "The blank only adds HfO₂ to HfO₂, which should shift nothing, yet its vacuum step lies 0.26 ± 0.05 V from that of the stack with no layer, for an unknown cause. So the zero of these shifts is unsure by about that much, and those from the blank were mostly more negative than the measured ones.", "threshold_shift_of_all_cells_V": {"mean": -0.614, "standard_error": 0.08, "cells": 126, "mean_from_the_stack_with_no_layer": -0.355}, "r2SCAN": {"vacuum_step_hafnia_less_silica_eV": -0.863, "slab_gap_eV": 2.893, "highest_filled_state_shares": {"O": 0.94, "Si": 0.0, "Hf": 0.05, "W": 0.0, "Na": 0.0}, "lowest_empty_state_shares": {"O": 0.38, "Si": 0.0, "Hf": 0.05, "W": 0.56, "Na": 0.0}, "threshold_shift_V": -0.814, "largest_force_left_eV_per_angstrom": 0.102, "dopants": {"Na": {"effective_coordination_number": 3.74, "oxygen_bond_angstrom": 2.311, "share_of_its_oxygens_on_Si": 0.12, "share_of_its_oxygens_on_Hf": 0.38}, "W": {"effective_coordination_number": 4.59, "oxygen_bond_angstrom": 1.846, "share_of_its_oxygens_on_Si": 0.08, "share_of_its_oxygens_on_Hf": 0.58}}, "Si_O_Si_bridges": 46, "oxygens_on_one_Si": 4, "O_O_bonds": 0}, "structure_from_the_learned_potentials": {"cell_angstrom": [10.5, 10.5, 30.0], "elements": "O O O O Si O O Si Si Si O O Si O O O O Si Si O O O O O Si Si O Si O O O O O Si Si Si O Si Si Si Si O O O O O O Si O O O O O O O O O O Si Si Si O O Si O O Si O O O Si O O O Hf O O Hf O O O Hf O O Hf O Hf Hf O O O O Hf Hf Hf O O O Hf Hf O O O O O O O Hf Hf Hf Hf O O Hf Hf O O O O Hf O O Hf Hf O Hf O Hf O O O Hf O O O O O O Hf O O O O O O O O O O O W O O W O Na W Na O O O O W O O O W O W O O", "tags": "010010111110011101101110100110101000000001110010011010100001000001101110212112121222212221121112211222222211111112221111121121121212121222221211111111111111111111111111111", "positions_angstrom": [[6.782, 2.084, 7.391], [9.797, 8.429, 10.624], [2.41, 1.189, 8.189], [6.141, 0.869, 5.152], [1.481, 6.02, 11.968], [6.708, 7.78, 6.42], [5.361, 7.271, 12.142], [10.348, 2.123, 10.632], [10.154, 5.076, 9.658], [6.357, 8.507, 11.922], [2.777, 3.198, 12.04], [4.824, 8.987, 5.272], [7.979, 6.825, 6.838], [5.128, 2.033, 11.892], [4.756, 6.074, 9.839], [0.93, 5.572, 10.517], [10.348, 5.186, 8.073], [2.326, 0.476, 9.608], [8.61, 7.549, 9.842], [9.706, 1.882, 7.794], [1.246, 1.42, 10.324], [1.29, 3.174, 16.756], [8.893, 5.97, 10.155], [5.014, 4.557, 7.588], [5.141, 0.74, 10.92], [10.426, 5.354, 6.458], [1.465, 5.712, 6.006], [1.408, 3.242, 12.858], [2.033, 9.409, 9.289], [2.702, 5.34, 8.284], [9.936, 3.516, 9.977], [10.083, 3.88, 5.901], [0.035, 2.51, 12.214], [9.359, 0.531, 8.628], [7.016, 2.098, 5.778], [4.957, 0.007, 5.88], [5.346, 5.989, 5.33], [6.513, 0.741, 8.248], [1.21, 9.049, 7.912], [5.143, 7.518, 5.94], [9.977, 2.309, 6.247], [7.3, 8.061, 10.652], [0.988, 7.482, 12.386], [1.082, 4.824, 13.05], [9.336, 6.486, 5.962], [7.905, 10.429, 8.267], [3.621, 0.541, 10.492], [2.366, 6.455, 7.157], [0.948, 1.643, 5.912], [5.597, 9.84, 11.468], [6.081, 1.182, 9.704], [7.331, 5.355, 7.027], [9.341, 8.401, 13.372], [8.602, 1.874, 5.438], [4.052, 3.569, 9.849], [1.222, 7.476, 7.702], [6.362, 3.542, 5.378], [3.753, 7.246, 6.803], [2.174, 0.802, 6.592], [4.598, 6.068, 11.47], [5.979, 4.816, 6.308], [10.334, 9.829, 8.187], [5.356, 10.391, 7.477], [4.13, 4.898, 8.905], [1.809, 9.721, 6.564], [3.056, 6.155, 11.868], [4.277, 3.336, 11.455], [3.577, 0.885, 5.772], [9.277, 0.997, 10.19], [5.08, 4.616, 12.028], [10.367, 8.626, 12.175], [8.545, 7.534, 8.158], [7.616, 5.427, 23.022], [7.549, 4.4, 19.243], [2.364, 6.546, 23.319], [2.307, 6.813, 21.01], [2.504, 4.02, 20.776], [9.366, 1.294, 23.32], [9.366, 9.382, 21.02], [7.614, 7.953, 22.83], [3.375, 1.908, 18.899], [4.114, 3.962, 24.419], [4.106, 2.706, 22.836], [5.864, 7.919, 24.782], [2.364, 1.297, 23.32], [2.244, 9.35, 20.9], [5.866, 6.545, 23.314], [4.113, 9.212, 24.416], [2.367, 5.112, 24.848], [7.663, 6.957, 19.121], [6.077, 6.026, 17.399], [0.611, 7.952, 22.832], [7.648, 8.289, 20.73], [8.196, 9.422, 14.628], [4.136, 2.727, 20.709], [5.867, 5.111, 24.842], [0.612, 2.703, 22.837], [5.921, 6.8, 21.204], [6.633, 8.145, 17.601], [5.865, 1.295, 23.318], [9.365, 2.667, 24.79], [2.362, 7.919, 24.788], [5.864, 10.359, 24.845], [2.365, 10.361, 24.846], [4.114, 0.18, 23.026], [7.614, 2.703, 22.834], [5.619, 4.078, 20.736], [9.317, 5.461, 19.389], [7.476, 2.936, 20.726], [0.645, 3.041, 20.759], [4.4, 8.53, 20.751], [6.062, 9.398, 21.105], [9.444, 1.684, 17.514], [0.614, 9.208, 24.417], [7.615, 9.207, 24.415], [9.365, 10.358, 24.847], [3.892, 5.22, 15.612], [4.947, 7.639, 19.036], [7.67, 3.267, 16.408], [9.305, 0.306, 19.526], [9.346, 6.774, 21.149], [7.615, 0.178, 23.028], [2.18, 5.638, 19.371], [5.925, 5.662, 19.476], [9.364, 7.916, 24.785], [0.504, 8.113, 20.706], [9.345, 4.049, 20.91], [7.616, 3.961, 24.415], [5.837, 1.661, 21.215], [9.364, 5.11, 24.844], [7.94, 8.255, 16.164], [0.615, 3.96, 24.421], [2.395, 1.444, 21.199], [5.864, 2.67, 24.786], [1.576, 2.114, 14.018], [0.615, 0.176, 23.027], [0.617, 5.425, 23.028], [2.363, 2.67, 24.792], [9.367, 6.544, 23.315], [4.106, 7.955, 22.832], [9.258, 1.545, 21.15], [4.114, 5.429, 23.027], [9.83, 2.676, 14.894], [0.398, 6.898, 19.109], [0.493, 10.161, 12.531], [0.612, 4.383, 19.223], [9.571, 4.799, 17.252], [7.66, 1.646, 19.111], [4.843, 7.837, 16.242], [10.427, 10.327, 15.247], [4.231, 0.651, 17.593], [4.024, 10.254, 19.624], [7.486, 0.53, 15.968], [10.459, 0.922, 13.885], [2.543, 6.753, 17.599], [0.994, 8.398, 17.204], [4.224, 6.307, 16.918], [3.202, 3.09, 15.52], [4.072, 5.094, 18.679], [8.751, 0.76, 13.474], [2.446, 10.345, 17.776], [0.694, 1.51, 19.425], [10.072, 3.188, 16.616], [3.824, 0.978, 15.951], [6.815, 8.898, 13.402], [5.548, 2.119, 17.59], [7.322, 1.791, 17.21], [7.895, 9.452, 18.895], [2.143, 0.226, 19.616], [5.545, 9.952, 17.505], [0.549, 9.616, 19.169]]}, "structure_after_r2SCAN": {"cell_angstrom": [10.5, 10.5, 30.0], "elements": "O O O O Si O O Si Si Si O O Si O O O O Si Si O O O O O Si Si O Si O O O O O Si Si Si O Si Si Si Si O O O O O O Si O O O O O O O O O O Si Si Si O O Si O O Si O O O Si O O O Hf O O Hf O O O Hf O O Hf O Hf Hf O O O O Hf Hf Hf O O O Hf Hf O O O O O O O Hf Hf Hf Hf O O Hf Hf O O O O Hf O O Hf Hf O Hf O Hf O O O Hf O O O O O O Hf O O O O O O O O O O O W O O W O Na W Na O O O O W O O O W O W O O", "tags": "010010111110011101101110100110101000000001110010011010100001000001101110212112121222212221121112211222222211111112221111121121121212121222221211111111111111111111111111111", "positions_angstrom": [[6.782, 2.084, 7.391], [9.83, 8.308, 10.595], [2.41, 1.189, 8.189], [6.141, 0.869, 5.152], [1.479, 5.871, 11.98], [6.708, 7.78, 6.42], [5.262, 7.319, 12.094], [10.358, 2.081, 10.636], [10.118, 5.012, 9.65], [6.372, 8.474, 11.963], [2.799, 3.12, 12.044], [4.824, 8.987, 5.272], [7.979, 6.825, 6.838], [5.14, 2.027, 11.894], [4.77, 6.077, 9.816], [0.885, 5.466, 10.537], [10.348, 5.186, 8.073], [2.357, 0.461, 9.612], [8.6, 7.488, 9.844], [9.706, 1.882, 7.794], [1.278, 1.4, 10.342], [1.532, 2.732, 16.643], [8.84, 5.896, 10.121], [5.014, 4.557, 7.588], [5.176, 0.722, 10.946], [10.426, 5.354, 6.458], [1.465, 5.712, 6.006], [1.426, 3.083, 12.868], [2.048, 9.401, 9.276], [2.702, 5.34, 8.284], [9.909, 3.45, 9.952], [10.083, 3.88, 5.901], [0.006, 2.436, 12.22], [9.359, 0.531, 8.628], [7.016, 2.098, 5.778], [4.957, 0.007, 5.88], [5.346, 5.989, 5.33], [6.513, 0.741, 8.248], [1.21, 9.049, 7.912], [5.143, 7.518, 5.94], [9.977, 2.309, 6.247], [7.312, 8.014, 10.689], [1.031, 7.349, 12.387], [1.107, 4.678, 13.076], [9.336, 6.486, 5.962], [7.905, 10.429, 8.267], [3.668, 0.466, 10.487], [2.366, 6.455, 7.157], [0.948, 1.643, 5.912], [5.726, 9.888, 11.572], [6.084, 1.17, 9.706], [7.331, 5.355, 7.027], [9.357, 8.158, 13.322], [8.602, 1.874, 5.438], [4.043, 3.572, 9.853], [1.222, 7.476, 7.702], [6.362, 3.542, 5.378], [3.753, 7.246, 6.803], [2.174, 0.802, 6.592], [4.596, 6.05, 11.444], [5.979, 4.816, 6.308], [10.334, 9.829, 8.187], [5.356, 10.391, 7.477], [4.13, 4.898, 8.905], [1.809, 9.721, 6.564], [3.049, 6.013, 11.816], [4.29, 3.33, 11.459], [3.577, 0.885, 5.772], [9.3, 0.946, 10.196], [5.121, 4.612, 11.999], [10.39, 8.466, 12.148], [8.545, 7.534, 8.158], [7.851, 4.283, 23.116], [7.786, 3.243, 19.26], [2.6, 5.402, 23.412], [2.536, 5.672, 21.096], [2.715, 2.883, 20.808], [9.602, 0.151, 23.414], [9.59, 8.24, 21.15], [7.849, 6.81, 22.924], [3.492, 0.856, 18.986], [4.35, 2.819, 24.512], [4.341, 1.562, 22.929], [6.1, 6.775, 24.875], [2.599, 0.154, 23.414], [2.491, 8.24, 20.953], [6.102, 5.401, 23.407], [4.349, 8.068, 24.51], [2.602, 3.968, 24.942], [7.905, 5.839, 19.207], [6.3, 5.048, 17.462], [0.847, 6.809, 22.926], [7.847, 7.142, 20.84], [8.267, 8.982, 14.741], [4.377, 1.566, 20.809], [6.103, 3.967, 24.936], [0.848, 1.56, 22.931], [6.18, 5.658, 21.281], [6.85, 7.157, 17.658], [6.101, 0.152, 23.412], [9.601, 1.524, 24.884], [2.597, 6.776, 24.882], [6.1, 9.216, 24.939], [2.601, 9.218, 24.94], [4.349, -0.963, 23.12], [7.849, 1.559, 22.928], [5.831, 2.943, 20.746], [9.525, 4.408, 19.542], [7.715, 1.818, 20.829], [0.846, 1.896, 20.821], [4.637, 7.491, 20.851], [6.308, 8.292, 21.27], [9.662, 1.323, 17.527], [0.85, 8.065, 24.511], [7.851, 8.064, 24.509], [9.601, 9.214, 24.94], [4.16, 4.218, 15.644], [5.236, 6.635, 19.145], [7.652, 2.708, 16.533], [9.53, -0.866, 19.702], [9.573, 5.661, 21.254], [7.851, -0.966, 23.122], [2.393, 4.491, 19.449], [6.163, 4.569, 19.526], [9.599, 6.773, 24.878], [0.771, 6.994, 20.82], [9.558, 2.937, 21.022], [7.852, 2.818, 24.509], [6.098, 0.546, 21.303], [9.599, 3.967, 24.938], [7.999, 7.621, 16.115], [0.851, 2.816, 24.515], [2.569, 0.333, 21.28], [6.099, 1.527, 24.88], [1.587, 1.851, 13.918], [0.851, -0.967, 23.121], [0.852, 4.282, 23.122], [2.599, 1.526, 24.886], [9.602, 5.4, 23.409], [4.342, 6.812, 22.926], [9.53, 0.416, 21.284], [4.349, 4.285, 23.121], [9.868, 2.397, 14.917], [0.656, 5.776, 19.253], [0.485, 9.993, 12.478], [0.771, 3.239, 19.248], [9.754, 4.331, 17.337], [8.067, 0.587, 19.216], [4.992, 6.844, 16.349], [10.354, 10.055, 15.166], [4.515, -0.286, 17.711], [4.294, 9.291, 19.818], [7.682, -0.015, 16.152], [10.38, 0.709, 13.843], [2.75, 5.635, 17.682], [1.214, 7.203, 17.346], [4.441, 5.277, 16.983], [3.364, 2.137, 15.376], [4.317, 4.069, 18.732], [8.695, 0.559, 13.429], [2.786, 9.233, 17.868], [0.868, 0.367, 19.458], [10.305, 2.779, 16.636], [4.152, 0.157, 16.088], [6.84, 8.705, 13.476], [5.827, 1.148, 17.979], [7.606, 1.232, 17.404], [8.099, 8.323, 19.018], [2.37, -0.871, 19.665], [5.752, 8.951, 17.579], [0.779, 8.486, 19.246]]}, "run_times": ["melt and quench of 2 cells with the learned potential PET-MAD, 64 runs (171 atoms): 2,325 to 6,696 s each on 4 vCPUs (AMD EPYC, Intel Xeon).", "r²SCAN relaxation, 127 runs (171 atoms): 141 to 1,203 s each on 16 vCPUs (AMD EPYC, Intel Xeon).", "HSE06 single point, 4 runs (171 atoms): 728 to 1,085 s each on 16 vCPUs (AMD EPYC, Intel Xeon)."]}